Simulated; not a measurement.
{"what": "Modifying a surface, as before an etch: added Br, on bare Mo(100)", "coverage": "1 Br atom in the cell, which is 1.3 per nm², or 1/8 for each (1×1) cell of the unreconstructed face", "series": "The coverage changes, through 1, 2, 4, 6, 8 and 12 in the cell.", "method": "Plane-wave PAW DFT in our DFT code, with a smooth cutoff centred on 570 eV, a shifted 4×4 mesh, a dipole correction, and Gaussian smearing of 0.2 eV, extrapolated to zero. Slabs and gases were relaxed in r²SCAN+rVV10. RPBE and rev-vdW-DF2 are single points on the r²SCAN+rVV10 structures and lattice, and of those only rev-vdW-DF2 has dispersion. The cell keeps the untreated lattice, so a modified layer can be strained. Energies have no zero-point, thermal or spin–orbit terms, and none is a barrier. Each slab's energy had a search for lower electronic states, spin-polarised ones included. Each gas is the lowest of a few shapes, in each functional's own lowest spin, which needn't be the measured ground state.", "starting_surface": "Mo₅₆, over 79.1 Å². The slab was cut from the bulk crystal, with 7 atomic layers. The lowest 2 are held at the bulk's places. It lacks any reconstruction that needs a larger cell or another number of atoms, which the real clean face can have.", "search": "Basin hopping with short anneals, on the learned potentials PET-MAD-XS and PET-MAD-S (1.6), which have no spin, tried 5,995 structures, with the added atoms on the surface, in its bonds and beneath it. The lowest structures with other added elements were also tried here, first on a learned potential. The surface's own atoms could move, but none was added or lost. A structure didn't count if a molecule had come off, if two like added atoms had bonded, if one lay among the held atoms, or if it stood over 6 Å above the starting top. DFT calculated 14 of them and relaxed 8, with PET-MAD-S choosing the optimiser's steps. The lowest in this cell needn't be the real surface's form, nor one that it can reach.", "known_errors": "This kind's check against measurements passed for structures, and missed for energies and levels. In r²SCAN+rVV10, 25 bond lengths of adatoms on metals, Si and Ge were off by a mean 1.3% (0.03 Å), and the commonest site was right in all 30 layers, though for I on Ni(100) the lowest structure was a rebuilt one, and not the measured overlayer. It overbound H, O, Cl and I on metals by a mean 12% of the bond to the free atom (0.41 eV in 14 cases, against a mark of 8%), and by 28% in the four with a halogen. On those 14, rev-vdW-DF2 erred by 12% and RPBE by 5%. They take the lowest calculated coverage, which can be below the measured one. In r²SCAN+rVV10, eight changes of a work function, ionisation energy or electron affinity were off by a mean 38% (0.51 eV, against a mark of 25%), and 11 of 12 measured signs were right. The largest error was 87% (2.6 eV), for O on diamond, where the search found a rebuilt layer that the real surface needn't have. Against nine measured enthalpies of reactions among main-group gases, the bare electronic energies were off by a mean 2% (0.16 eV) in r²SCAN+rVV10, 8% in RPBE, 5% in rev-vdW-DF2 and 2% in HSE06. Against four of tungsten's fluorides, which also lack spin–orbit coupling, r²SCAN+rVV10 overbound by a mean 7% (0.9 eV). Removal energies haven't been checked against measurements, and aren't etch rates. They can jump by several eV between coverages, with how well the hole heals. Of about 1,600 whose remaining atoms another calculation also reached, a fifth were over 10% lower with the rest in its lowest known form. RPBE's removal energies can be far below the others'. In one test each on Si, TiN and HfO₂, relaxing the slabs in RPBE at its own volume raised them by 1, 5 and 19% (up to 0.65 eV), which closed under a fifth of that difference. A second search, twice as hard and from another seed, ended over 0.05 eV a cell above or below the first in 3 of 78 plain overlayers, and in 33 of 76 rebuilt layers. Those 33 differed by a median 3% of the mean reaction energy (0.04 eV), and four by over 10%. On the same structures and one k-point, VASP differed from our DFT code by a mean 0.7% in both 173 reaction energies (0.01 eV) and 100 removal energies (0.03 eV). ", "doubts": ["Some of these results are doubtful; see the notes after them."], "lowest_structure_in_r²SCAN+rVV10": "The added atoms lie on the surface, and break none of its back bonds. These changes count from a shifted, turned or mirrored copy of the starting surface, which is nearer to this structure.", "reaction_energies_eV (negative is downhill)": [{"reaction": "1/2 Br₂(g) → Br(surface)", "mean_from_the_starting_surface": {"r²SCAN+rVV10": -3.26, "RPBE": -2.52, "rev-vdW-DF2": -2.97}, "methods_on_its_sign": "they agree"}, {"reaction": "Br(g) → Br(surface)", "mean_from_the_starting_surface": {"r²SCAN+rVV10": -4.43, "RPBE": -3.63, "rev-vdW-DF2": -4.21}, "methods_on_its_sign": "they agree"}, {"reaction": "HBr(g) → Br(surface) + 1/2 H₂(g)", "mean_from_the_starting_surface": {"r²SCAN+rVV10": -2.74, "RPBE": -2.04, "rev-vdW-DF2": -2.53}, "methods_on_its_sign": "they agree"}], "taking_off_an_atom": {"about": "The energy to take one atom of the surface into the gas, alone or with ligands from within 5 Å. PET-MAD-S ranked up to 12 unlike atoms that have enough within that reach, mostly with only their own and the nearest others, and DFT relaxed what the easiest of those left behind. That had no further search, so each value is an upper bound on its reaction's energy in this cell. A lone atom was taken from a modified site. Bonds and moves are net changes, since a like atom can drop into the hole. Only these products were tried.", "from_this_surface": [{"leaves_as": "Mo(g)", "its_unpaired_electrons_in_r²SCAN+rVV10": 6, "energy_eV": {"r²SCAN+rVV10": 6.43, "RPBE": 5.97, "rev-vdW-DF2": 7.15}, "methods_on_the_sign": "they agree", "bonds_cut": {"Mo–Mo": 4, "Mo–Br": 1}, "atoms_tried": 3, "largest_move_of_the_rest_Å": 0.22, "doubts": ["Some of these results are doubtful; see the notes after them."], "notes_on_the_results": {"doubts": ["It's magnetic in r²SCAN+rVV10 (11.5 μB over all atoms) but hardly or not at all in RPBE, so that may be r²SCAN's known excess of magnetism."]}}], "from_the_starting_surface": [{"leaves_as": "Mo(g)", "its_unpaired_electrons_in_r²SCAN+rVV10": 6, "energy_eV": {"r²SCAN+rVV10": 6.42, "RPBE": 5.95, "rev-vdW-DF2": 7.12}, "methods_on_the_sign": "they agree", "bonds_cut": {"Mo–Mo": 6}, "atoms_tried": 3, "largest_move_of_the_rest_Å": 0.22, "doubts": ["Some of these results are doubtful; see the notes after them."], "notes_on_the_results": {"doubts": ["It's magnetic in r²SCAN+rVV10 (11.4 μB over all atoms) but hardly or not at all in RPBE, so that may be r²SCAN's known excess of magnetism."]}}]}, "the_modified_layer": {"about": "All in r²SCAN+rVV10, as means over each group. For the surface's own atoms, two numbers are the values before and after the modification. Bonds are judged by distance. A back bond joins two of the starting surface's atoms, other than H and terminal groups, and counts as broken once it's 25% longer or another atom has gone into it. ICOHP (more negative for a stronger covalent bond, and not a bond energy) and the bond order ICOBI come from our DFT code's own, still provisional projection, and compare only between bonds of the same elements. Bader's charges are left out where their basins are in doubt. Löwdin's depend on the projection, and show only trends.", "added_atoms": [{"atoms": "1 Br, bonded to 4 Mo", "height_over_those_Å": 1.87, "Bader_charge_e": -0.64, "Löwdin_charge_e": -0.27, "Br–Mo": {"length_Å": 2.867, "range_Å": [2.81, 2.92], "ICOHP_eV": -1.27, "ICOBI": 0.21}}], "lowest_and_highest_added_atom_over_the_starting_top_Å": [1.88, 1.88], "mean_distance_to_the_nearest_like_added_atom_Å": {"Br": 8.89}, "the_surface's_atoms": [{"atoms": "4 Mo, bonded to 1 Br of the added atoms", "rise_Å": 0.02, "Bader_charge_e": [-0.1, 0.04], "change_of_Löwdin_charge_e": 0.07, "back_bonds_an_atom": {"before": 6.0, "kept": 6.0}, "kept_back_bonds": {"to": "Mo", "length_Å": [2.713, 2.724], "ICOHP_eV": [-2.18, -2.11], "ICOBI": [0.605, 0.587]}}], "broken_back_bonds_in_the_cell": 0, "the_cell's_net_and_summed_absolute_moments_μB": {"before": [6.67, 10.8], "after": [6.82, 10.9], "note": "9.1 of that last sum lies on the held atoms at the slab's back, and not in the modified layer."}}, "levels_eV": {"work_function_before_and_after": {"r²SCAN+rVV10": [4.15, 4.11], "RPBE": [3.91, 3.89], "rev-vdW-DF2": [4.36, 4.32]}, "its_change": {"r²SCAN+rVV10": -0.04, "RPBE": -0.02, "rev-vdW-DF2": -0.04}}, "other_structures": {"others_that_r²SCAN+rVV10_relaxed_to_within_0.01_to_0.2_eV_a_cell": 1, "some_with_other_sites_or_bonds (which needn't be the next lowest)": [{"r²SCAN+rVV10_energy_above_this_one_eV_a_cell": 0.02, "added_atoms": "1 Br bonded to 2 Mo. Broken bonds of the surface's own: 0."}]}, "structure": {"about": "Relaxed in r²SCAN+rVV10, in Cartesian Å, and without its 32 deepest atoms.", "cell": [[8.893, 0.0, 0.0], [0.0, 8.893, 0.0], [0.0, 0.0, 29.0]], "added": ["Br 6.67 6.54 13.19"], "others": ["Mo 8.84 6.90 11.34", "Mo 4.50 6.90 11.34", "Mo 2.22 8.59 11.33", "Mo 6.67 8.64 11.31", "Mo 4.45 2.46 11.30", "Mo 8.89 2.46 11.30", "Mo 6.67 4.33 11.29", "Mo 2.22 4.23 11.29", "Mo 6.67 2.21 9.87", "Mo 2.22 2.20 9.87", "Mo 4.45 0.01 9.87", "Mo 8.89 0.01 9.87", "Mo 2.22 6.64 9.87", "Mo 4.45 4.46 9.86", "Mo 8.89 4.46 9.86", "Mo 6.67 6.67 9.78", "Mo 2.22 8.89 8.28", "Mo 4.45 2.22 8.27", "Mo 8.89 2.22 8.27", "Mo 2.22 4.44 8.27", "Mo 0.01 6.67 8.26", "Mo 4.44 6.67 8.26", "Mo 6.67 0.02 8.26", "Mo 6.67 4.44 8.25"]}, "notes_on_the_results": {"doubts": ["It's magnetic in r²SCAN+rVV10 (10.9 μB over all atoms) but hardly or not at all in RPBE, so that may be r²SCAN's known excess of magnetism.", "Of the starting surface: It's magnetic in r²SCAN+rVV10 (10.8 μB over all atoms) but hardly or not at all in RPBE, so that may be r²SCAN's known excess of magnetism."]}, "run_times": ["r²SCAN+rVV10 relaxation of the starting surface in our DFT code, with other functionals' single points (56 atoms): 2,791 s on 32 vCPUs (AMD EPYC).", "r²SCAN+rVV10 relaxations of a gas in our DFT code, with other functionals' single points, 5 runs (1 to 2 atoms): 29 to 924 s each on 8 vCPUs (AMD EPYC).", "r²SCAN+rVV10 relaxations with the treatment undone, in our DFT code (56 atoms): 1,593 s on 32 vCPUs (AMD EPYC 9755).", "r²SCAN+rVV10 relaxations of the surfaces that products leave behind, in our DFT code, with other functionals' single points, 2 runs (55 to 56 atoms): 1,841 to 2,345 s each on 32 vCPUs (AMD EPYC).", "basin hopping on the learned potentials PET-MAD-XS and PET-MAD-S (1.6), 2 runs (57 atoms): 364 to 578 s each on 16 vCPUs (AMD EPYC, Intel Xeon).", "r²SCAN+rVV10 relaxations of a coverage's candidates in our DFT code, with other functionals' single points (57 atoms): 8,618 s on 32 vCPUs (AMD EPYC).", "relaxations with a learned potential, and not DFT (57 atoms): 1 s on one shared H100."]}